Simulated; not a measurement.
{"formula": "Ti5Sn3B", "space_group": "P6_3/mcm", "property": "optical response and colour of a metal", "method": {"name": "r²SCAN", "program": "dft", "known_error": "In our tests on 21 metals, its reflectance near 633 nm missed the measured one by 4 percentage points in the median, but by 19 to 28 in copper, TiN and AuAl₂, and in an earlier test by 38 in VN."}, "notes": ["The spectrum is that of independent particles, without local fields or spin–orbit coupling. The free electrons' damping isn't calculated, but taken as 0.1 eV. The transitions between bands are smeared by 0.1 eV, and their lifetimes, which would smooth peaks and dips, are left out.", "A reflectance is a flat surface's at normal incidence, and the colour is that of its mirror reflection in daylight. They and ε are means over polarisations. The film is free-standing and has that mean ε, and the sunlight is AM1.5G. The sphere is far smaller than the wavelength, and a value for a range is a mean over photon energy.", "The lowest plasmon is taken as the first energy at which ε₁ rises through zero with an ε₂ under 2, or under 5 if that zero is sharp. The strongest peak of energy loss can lie far higher. Over 8 eV ε₁ often grazes zero, so the plasmon can be many eV wide, and another zero could have counted. Its energy hasn't been tested against measurement."], "values": {"unscreened_plasma_energy_of_free_electrons_eV": 2.63, "least_unscreened_plasma_energy_over_polarisations_eV": 1.79, "polarisation_of_plasmon_and_onset": "along c", "lowest_plasmon_eV": 16.66, "interband_onset_eV": null, "reflectance_percent": {"450 nm": 46, "550 nm": 50, "633 nm": 55, "650 nm": 56}, "permittivity_at_633_nm": {"ε1": -0.12, "ε2": 22}, "interband_ε2": {"0.5 eV": 45, "0.75 eV": 28, "1 eV": 29, "1.25 eV": 22, "1.5 eV": 22, "2 eV": 20, "3 eV": 13, "5 eV": 12}, "plasmonic_quality_−ε1/ε2_at_633_nm": 0.01, "colour_CIELAB": {"L*": 76, "a*": 2, "b*": 4, "C*": 5}, "sunlight_absorbed_by_an_opaque_piece_percent": 48, "daylight_through_a_10_nm_film_percent": 26, "width_of_hyperbolic_range_eV": 0.0, "absorption_of_a_small_sphere_in_water_um2_per_um3": {"400 to 700 nm": 15, "700 to 1350 nm": 4.8}, "mean_interband_ε2_from_800_to_2500_nm": 27}, "structure": {"cell": {"a": 8.088, "c": 5.425}, "sites": [["Ti", "4d", "1/3", "2/3", 0], ["Ti", "6g", 0.2251, 0, 0.25], ["Sn", "6g", 0.6019, 0, 0.25], ["B", "2b", 0, 0, 0]], "relaxed_in": "r²SCAN", "starting_structure": "a guess, made by putting other elements into another crystal's structure, and relaxing or resizing it with learned potentials"}, "ground_state": {"method": "r²SCAN", "program": "dft", "energy_above_hull_meV_per_atom": 0, "magnetic_order": "none"}, "notes_on_the_results": {"notes": ["The free electrons' plasma energy is 2.63 eV (1.8 across c and 3.8 along c). The plasmon is given for light polarised along c, where the crystal conducts best. That polarisation's ε₁ first rises through zero at 0.90 eV, but with an ε₂ of 30 that is too damped to count as a plasmon. The lowest zero that is sharp, or has little loss, is the plasmon at 16.66 eV.", "Up to 8 eV, the mean ε₂ of the transitions between bands has a local peak of 12 at 4.9 eV. For light polarised along c, the ε₂ of the transitions between bands is already over 1 at 0.3 eV, the lowest energy that is looked at, so no onset is given. A clear window, in which it stays under 1 just above the plasmon, is looked for only where the plasmon lies under 5 eV.", "At 633 nm, by axis, ε is 2.6 + 20i across c and −5.6 + 25i along c. Depending on the polarisation, it reflects 51% across c and 62% along c, a contrast of 10 points by the unrounded values.", "The absorption of a small sphere of it in water has no strong, clear peak between 0.5 and 5 eV, but rises to 38 μm² per μm³ by 5 eV. The sphere's plasmon needs ε₁ near −3.5 and a small ε₂.", "From 1.81 eV to 2.96 eV, ε₁ is negative for one polarisation and positive for another, and that is the widest of several such stretches. But to count as hyperbolic it has to be larger in size than ε₂ in both, and no such range is 0.05 eV wide. Within that stretch it comes nearest at 2.32 eV, where ε is 4.9 + 15i across c and −5.3 + 17i along c."]}, "run_times": {"this_property": ["r²SCAN single point with independent-particle optics (18 atoms, 216 k-points, 249 bands, k·p interpolation between the k-points): 2.0 min on 4 vCPUs (AMD EPYC)."]}}